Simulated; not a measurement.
{"formula": "Ti2PtAgAl2", "space_group": "P-6m2", "property": "optical response and colour of a metal", "method": {"name": "r²SCAN", "program": "dft", "known_error": "In our tests on 21 metals, its reflectance near 633 nm missed the measured one by 4 percentage points in the median, but by 19 to 28 in copper, TiN and AuAl₂, and in an earlier test by 38 in VN."}, "notes": ["The spectrum is that of independent particles, without local fields or spin–orbit coupling. The free electrons' damping isn't calculated, but taken as 0.1 eV. The transitions between bands are smeared by 0.1 eV, and their lifetimes, which would smooth peaks and dips, are left out.", "A reflectance is a flat surface's at normal incidence, and the colour is that of its mirror reflection in daylight. They and ε are means over polarisations. The film is free-standing and has that mean ε, and the sunlight is AM1.5G. The sphere is far smaller than the wavelength, and a value for a range is a mean over photon energy.", "These are the figures of the magnetic order that is given, and can change much with that order. The plasma energy and colour can be far off if the moments are false.", "The lowest plasmon is taken as the first energy at which ε₁ rises through zero with an ε₂ under 2, or under 5 if that zero is sharp. The strongest peak of energy loss can lie far higher. Over 8 eV ε₁ often grazes zero, so the plasmon can be many eV wide, and another zero could have counted. Its energy hasn't been tested against measurement.", "The remaining notes are on the crystal's structure and ground state.", "r²SCAN can give a metal moments that are too large, or that the real one lacks, and can choose the wrong order."], "caution": "The crystal's structure or ground state is in some doubt; see the notes after the results.", "structure": {"cell": {"a": 4.411, "c": 5.68}, "sites": [["Ti", "2g", 0, 0, 0.2403], ["Pt", "1c", "1/3", "2/3", 0], ["Ag", "1f", "2/3", "1/3", 0.5], ["Al", "1d", "1/3", "2/3", 0.5], ["Al", "1e", "2/3", "1/3", 0]], "relaxed_in": "r²SCAN", "starting_structure": "a calculated one from the Open Quantum Materials Database"}, "values": {"unscreened_plasma_energy_of_free_electrons_eV": 3.68, "least_unscreened_plasma_energy_over_polarisations_eV": 3.07, "polarisation_of_plasmon_and_onset": "along c", "lowest_plasmon_eV": 15.84, "interband_onset_eV": null, "reflectance_percent": {"450 nm": 45, "550 nm": 52, "633 nm": 54, "650 nm": 54}, "permittivity_at_633_nm": {"ε1": -0.63, "ε2": 20}, "interband_ε2": {"0.5 eV": 27, "0.75 eV": 30, "1 eV": 35, "1.25 eV": 28, "1.5 eV": 24, "2 eV": 19, "3 eV": 10, "5 eV": 13}, "plasmonic_quality_−ε1/ε2_at_633_nm": 0.03, "colour_CIELAB": {"L*": 77, "a*": 0, "b*": 7, "C*": 7}, "sunlight_absorbed_by_an_opaque_piece_percent": 46, "daylight_through_a_10_nm_film_percent": 28, "width_of_hyperbolic_range_eV": 0.0, "absorption_of_a_small_sphere_in_water_um2_per_um3": {"400 to 700 nm": 18, "700 to 1350 nm": 5.0}, "mean_interband_ε2_from_800_to_2500_nm": 29}, "ground_state": {"method": "r²SCAN", "program": "dft", "energy_above_hull_meV_per_atom": 67, "magnetic_order": "ferromagnetic", "kind_of_order_is_decided_in_this_method": false}, "notes_on_the_results": {"notes": ["The free electrons' plasma energy is 3.68 eV (3.1 across c and 4.7 along c). The plasmon is given for light polarised along c, where the crystal conducts best. That polarisation's ε₁ first rises through zero at 0.83 eV, but with an ε₂ of 41 that is too damped to count as a plasmon. The lowest zero that is sharp, or has little loss, is the plasmon at 15.84 eV.", "Up to 8 eV, the mean ε₂ of the transitions between bands has local peaks of 36 at 1.0 eV and 15 at 4.5 eV. For light polarised along c, the ε₂ of the transitions between bands is already over 1 at 0.3 eV, the lowest energy that is looked at, so no onset is given. A clear window, in which it stays under 1 just above the plasmon, is looked for only where the plasmon lies under 5 eV.", "At 633 nm, by axis, ε is 2.5 + 19i across c and −7.0 + 21i along c. Depending on the polarisation, it reflects 51% across c and 62% along c, a contrast of 11 points.", "Between 0.5 and 5 eV, a small sphere of it in water absorbs with its most prominent peak at 3.36 eV, where its cross-section for each volume is 29 μm² per μm³ and ε is 1.6 + 9.1i for the polarisation that absorbs most. By 5 eV that cross-section has risen further, to 41. The sphere's plasmon needs ε₁ near −3.5 and a small ε₂.", "From 0.91 eV to 2.97 eV, ε₁ is negative for one polarisation and positive for another, and that is the widest of several such stretches. But to count as hyperbolic it has to be larger in size than ε₂ in both, and no such range is 0.05 eV wide. Within that stretch it comes nearest at 1.36 eV, where ε is 5.5 + 23i across c and −6.8 + 31i along c.", "The remaining notes are on the crystal's structure and ground state.", "The magnetic order is undecided, since the lowest states are too close to rank with confidence."]}, "run_times": {"this_property": ["r²SCAN single point with independent-particle optics (6 atoms, 12×12×12 k-mesh, 80 bands, k·p interpolation between the k-points, spin-polarised): 2.7 min on 4 vCPUs (AMD EPYC)."]}}